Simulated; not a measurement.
{"formula": "Y2Au2Sn", "space_group": "P4/mbm", "property": "Bader charges", "method": {"name": "r²SCAN, with Bader's analysis of the density", "program": "our DFT code", "known_error": "In our tests on over 100 crystals, our DFT code's and VASP's mean charges of an element differed by 0.01 e in the median, and by about 0.3 e at most, in perchlorates, where our DFT code's match a calculation with all the electrons."}, "notes": ["A Bader charge is not an oxidation state: in a salt it's usually smaller, and in an alloy it also counts how the atoms share the space.", "Our own script averages the atoms' charges, and gives any maximum of the density on a bond between two like atoms of a non-metal or metalloid to those atoms.", "Electrons between the atoms, as in an electride, count as an atom's unless the density has a maximum there.", "The values leave out spin–orbit coupling."], "values": {"mean_charges_e": {"Y": 1.77, "Au": -1.52, "Sn": -0.49}, "mean_basin_volumes_Å3": {"Y": 15.5, "Au": 28.0, "Sn": 30.2}}, "structure": {"cell": {"a": 7.86, "c": 3.794}, "sites": [["Y", "4g", 0.1703, 0.6703, 0], ["Au", "4h", 0.3727, 0.8727, 0.5], ["Sn", "2b", 0, 0, 0.5]], "relaxed_in": "r²SCAN", "starting_structure": "a calculated one from the Open Quantum Materials Database"}, "ground_state": {"method": "r²SCAN", "program": "our DFT code", "energy_above_hull_meV_per_atom": 40, "magnetic_order": "none"}, "run_times": {"this_property": ["Our DFT code, r²SCAN single point with Bader charges (10 atoms, 400 k-points): 38 s on 4 vCPUs (Intel Xeon)."]}}